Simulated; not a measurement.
{"formula": "La2MnCuAs2O2", "space_group": "P-4m2", "property": "orbital make-up of the electronic states", "method": {"name": "r²SCAN, with Löwdin's projections of the states", "program": "our DFT code", "known_error": "In our tests on 61 crystals, our DFT code and VASP agreed within 0.05 eV on a centre and 1 point on a share nine times in ten, but another choice of orbitals often changes a share by 10 to 60% of itself, and typically moves a centre by 0.1 eV, or by 0.3 for an early metal's d and 0.7 for a metal's p."}, "notes": ["Our DFT code projects the states on free atoms' orbitals, made orthogonal by Löwdin's method, and our own script averages over energy, so counts and shares are approximate.", "A shell's centre is the mean energy of the middle 80% of its filled states, over all its element's atoms, and its marks are the means around their 10% and 90% points. Its count includes its share of the bonds, so a formally empty shell has one too.", "What a shell has below the lowest energy that is counted, as in the 2s bands of N, O and F, is left out, so its count can be short.", "Energies are from the Fermi level, and states are counted down to −12 eV, or −17 for As 4s. A shell may have gaps between its marks, so its centre is a mean and needn't be a level. Weight in a distant band can pull a mark far out, and the centre too.", "Densities of states are of both spins, and are converged to about 5%, except beside narrow peaks and in dips. Those at the Fermi level are averaged over about 0.1 eV, so beside a steep edge they take in its tail.", "The rest of the states lies in shells that aren't named, such as most elements' outer s, or in no orbital, as between the atoms. Most metals' empty p shells aren't projected on, so their neighbours' counts and shares take in part of that weight.", "The d shell of La is wide enough to take in part of the neighbours' states, so its weight in the filled states and at the Fermi level can be too high.", "The f shell of La is empty in the free atom, so its count is mixed in from other states, and its weight in the filled states and at the Fermi level depends much on the projection.", "The remaining notes are on the crystal's structure and ground state.", "r²SCAN can give a metal moments that are too large, or that the real one lacks, and can choose the wrong order."], "caution": "The crystal's structure or ground state is in some doubt; see the notes after the results.", "structure": {"cell": {"a": 4.099, "c": 8.883}, "sites": [["La", "2g", 0, 0.5, 0.3636], ["Mn", "1a", 0, 0, 0], ["Cu", "1b", 0.5, 0.5, 0], ["As", "2g", 0, 0.5, 0.8411], ["O", "1c", 0.5, 0.5, 0.5], ["O", "1d", 0, 0, 0.5]], "relaxed_in": "r²SCAN", "starting_structure": "a calculated one from the Open Quantum Materials Database"}, "values": {"filled_shells": {"La 5d": {"electrons_per_atom": 1.4, "centre_eV": -4.06, "lower_mark_eV": -6.4, "upper_mark_eV": -1.9}, "La 4f": {"electrons_per_atom": 0.2, "centre_eV": -3.13, "lower_mark_eV": -4.4, "upper_mark_eV": -0.8}, "Mn 3d": {"electrons_per_atom": 5.5, "centre_eV": -3.25, "lower_mark_eV": -4.7, "upper_mark_eV": -1.3}, "Cu 3d": {"electrons_per_atom": 9.7, "centre_eV": -2.94, "lower_mark_eV": -4.0, "upper_mark_eV": -1.6}, "As 4s": {"electrons_per_atom": 1.7, "centre_eV": -11.09, "lower_mark_eV": -11.7, "upper_mark_eV": -7.7}, "As 4p": {"electrons_per_atom": 4.1, "centre_eV": -2.91, "lower_mark_eV": -5.0, "upper_mark_eV": -0.7}, "O 2p": {"electrons_per_atom": 4.7, "centre_eV": -3.85, "lower_mark_eV": -4.6, "upper_mark_eV": -2.9}}, "states_at_the_fermi_level_per_eV_per_atom": 0.23, "mean_states_per_eV_per_atom_in_ranges_from_the_fermi_level": {"−1.5 to 0 eV": 0.35, "−0.3 to 0 eV": 0.24, "0 to 0.3 eV": 0.21, "0 to 1.5 eV": 0.22}, "shares_at_the_fermi_level_percent": {"As 4p": 56, "Mn 3d": 13, "Cu 3d": 10, "La 5d": 8, "La 4f": 3, "O 2p": 2, "As 4s": 1, "the rest": 6}, "states_at_the_fermi_level_per_eV_per_atom_of_its_element": {"La 5d": 0.072, "La 4f": 0.03, "Mn 3d": 0.25, "Cu 3d": 0.19, "As 4s": 0.011, "As 4p": 0.52, "O 2p": 0.022}}, "ground_state": {"method": "r²SCAN", "program": "our DFT code", "energy_above_hull_meV_per_atom": 0, "magnetic_order": "ferromagnetic", "kind_of_order_is_decided_in_this_method": false}, "notes_on_the_results": {"notes": ["Within 1.5 eV of the Fermi level the density of states, per eV and atom and averaged over about 0.1 eV, is highest (0.51) at −1.00 eV. Within 1.5 eV of the Fermi level it is lowest (0.092) at +0.55 eV.", "The remaining notes are on the crystal's structure and ground state.", "The magnetic order is undecided, since the lowest states are too close to rank with confidence."]}, "run_times": {"this_property": ["Our DFT code, r²SCAN single point with density of states (8 atoms, 324 k-points, 2,048-point k-mesh for the density of states, spin-polarised): 80 s on 16 vCPUs (AMD EPYC)."]}}